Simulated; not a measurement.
{"formula": "CsTl2UCl6", "space_group": "R3", "property": "Bader charges", "method": {"name": "r²SCAN+U (U = 1 eV on uranium), with Bader's analysis of the density", "program": "our DFT code", "known_error": "In our tests on over 100 crystals, our DFT code's and VASP's mean charges of an element differed by 0.01 e in the median, and by about 0.3 e at most, in perchlorates, where our DFT code's match a calculation with all the electrons."}, "notes": ["A Bader charge is not an oxidation state: in a salt it's usually smaller, and in an alloy it also counts how the atoms share the space.", "Our own script averages the atoms' charges, and gives any maximum of the density on a bond between two like atoms of a non-metal or metalloid to those atoms.", "The values leave out spin–orbit coupling.", "The remaining notes are on the crystal's structure and ground state.", "The ground state's moments on uranium are the spins alone, without the orbital moments that spin–orbit coupling brings. The real moments on uranium, and their order, may be quite different, or they may vanish.", "In our tests on UO₂, CeO₂ and CeF₃, the gap in r²SCAN+U was about 1 to 3 eV too narrow (against the measured gaps in Chen and Kaltsoyannis, J. Phys. Chem. C 126, 11426, 2022; Lukens et al., Chemical Science, 2023; and Itoh et al., Journal of Luminescence, 2009).", "With spin–orbit coupling a gap in r²SCAN+U is usually too narrow, so it needn't be nearer the real one than the gap without.", "r²SCAN+U can choose the wrong magnetic order, or give one to a crystal that really has none."], "caution": "The crystal's structure or ground state is in some doubt; see the notes after the results.", "structure": {"cell": {"a": 8.047, "c": 20.438}, "sites": [["Cs", "3a", 0, 0, 0], ["Tl", "3a", 0, 0, 0.2083], ["Tl", "3a", 0, 0, 0.7233], ["U", "3a", 0, 0, 0.5165], ["Cl", "9b", 0.0544, 0.3552, 0.114], ["Cl", "9b", 0.0844, 0.6944, 0.2719]], "relaxed_in": "r²SCAN+U (U = 1 eV on uranium)", "starting_structure": "a calculated one from the Alexandria database"}, "values": {"mean_charges_e": {"Cs": 0.89, "Tl": 0.76, "U": 2.14, "Cl": -0.76}, "mean_basin_volumes_Å3": {"Cs": 39.2, "Tl": 33.9, "U": 22.3, "Cl": 36.3}}, "ground_state": {"method": "r²SCAN+U", "program": "our DFT code", "energy_above_hull_meV_per_atom": 43, "magnetic_order": "ferromagnetic", "kind_of_order_is_decided_in_this_method": false}, "notes_on_the_results": {"notes": ["The basins leave out 9% of the cell, where the density is under 0.001 electrons per bohr³.", "The remaining notes are on the crystal's structure and ground state.", "The magnetic order is undecided, since the lowest states are too close to rank with confidence. The spins lie 8.0 Å or more apart and hardly couple, so they would be paramagnetic at all but the lowest temperatures."]}, "run_times": {"this_property": ["Our DFT code, r²SCAN+U single point with Bader charges (10 atoms, 128 k-points, spin-polarised): 56 s on 16 vCPUs (Intel Xeon)."]}}